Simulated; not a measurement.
{"formula": "Ti2Ni2AlBi", "space_group": "I-42d", "property": "point defect", "of": {"defect": "C on Bi's site"}, "method": {"name": "r²SCAN supercell at one k-point, searched from several starting structures in PBEsol, corrected for its size, and set against HSE06's band edges", "program": "VASP 6.6.1, with our DFT code for the band edges and the permittivity, and pydefect 0.10.1 for the correction", "known_error": "Twenty-four acceptors' levels were 0.26 eV from measured ones on average, and mostly too deep; formation energies were 0.5 eV off for Schottky and Frenkel pairs, nearly all in halides, and a like calculation of neutral oxygen vacancies was 0.8 eV off."}, "notes": ["Charges from +1 to −1 were calculated, in a supercell of 60 atoms whose images lie 11.0 Å apart. There, at one mean-value k-point, away from Γ, VASP relaxed nine defect structures with PBEsol, and then, with r²SCAN, the best at each charge that the defect held. A relaxation stops, often at its first step in the second functional, once it is predicted to gain under 4 meV more in the first or 8 meV in the second, and that gain is counted. One that runs out of steps may have up to 50 meV left. The size correction (after Kumagai and Oba) uses a static permittivity of 30.", "This method has missed carriers that trap themselves on low-spin Co in its oxides, so it may miss one on Ni here, and a level near a band edge may in truth be deeper.", "Only the nearest neighbours are listed, so longer bonds may be left out.", "The remaining notes are on the crystal's structure and ground state.", "Without spin–orbit coupling, the gap in r²SCAN of a compound of Pb, Bi or Po can be far wider than the real one, as it is in PbTe and Bi₂Te₃."], "caution": "Some of these results are doubtful; see the notes after them.", "structure": {"cell": {"a": 5.872, "c": 11.739}, "sites": [["Ti", "8c", 0, 0, 0.2409], ["Ni", "8d", 0.2318, 0.25, 0.125], ["Al", "4a", 0, 0, 0], ["Bi", "4b", 0, 0, 0.5]], "relaxed_in": "r²SCAN", "starting_structure": "a calculated one from the Open Quantum Materials Database"}, "values": {"host_band_gap_eV": 0.66, "stable_charges": [0, -1], "further_charges_may_be_stable": true, "transition_levels": [{"charges": "0/-1", "above_valence_band_eV": 0.23, "below_conduction_band_eV": 0.44}], "formation_energy_with_fermi_level_at_valence_band_top_eV": {"0": 5.78, "-1": 6.0}, "formation_energy_with_fermi_level_in_mid_gap_eV": 5.67, "growth_for_these_energies": {"favours_the_defect": "most", "chemical_potentials_from_elements_at_0_K_eV": {"C": -1.79, "Bi": -0.05}, "in_equilibrium_with": ["the phases into which the crystal would decompose, in its place", "solid Ti₅Bi₄ from Alexandria", "solid Ti₈Bi₉ from the Materials Project", "solid Ti₂CBi (structure by analogy)"]}, "unpaired_electrons": {"0": 1, "-1": 0}, "capture_of_a_carrier": {"charge_before": 0, "captures": "electron", "zero_phonon_line_eV": 0.44, "relaxation_energy_eV": 0.3, "mean_phonon_energy_meV": 20, "huang_rhys_factor": 15.2, "classical_barrier_to_nonradiative_capture_eV": 0.01, "emission_peak_if_radiative_eV": null, "emission_width_at_300_K_eV": null}}, "ground_state": {"method": "r²SCAN", "program": "our DFT code", "energy_above_hull_meV_per_atom": 49, "magnetic_order": "none"}, "notes_on_the_results": {"notes": ["Aligned by the mean electrostatic potential, HSE06's valence-band top lies 0.15 eV below r²SCAN's, and its conduction-band bottom 0.07 eV below r²SCAN's, whose gap is 0.57 eV with the supercell's settings. These values leave out spin–orbit coupling, which hardly changes the ground state's gap. Unless it is said below, a deep level stays put while those edges move, so its depth changes by that edge's shift.", "At a charge of −1, it has 4 Ni at 2.36 to 2.41 Å and 6 Ti at 2.67 to 2.92 Å, where Bi had 4 Ni at 2.61 Å and 6 Ti at 2.94 to 3.04 Å. At a charge of 0, with one unpaired electron and 67% of the atoms' spin on four Ti, it has 3 Ni at 2.11 to 2.17 Å and 3 Ti at 2.39 to 2.55 Å, where Bi had 4 Ni at 2.61 Å and 6 Ti at 2.94 to 3.04 Å (of which 3 Ti are now 3.24 to 3.45 Å away and 1 Ni is now 3.30 Å away), and lies 0.7 Å off the site. At a charge of +1, it has 3 Ni at 2.06 to 2.13 Å and 3 Ti at 2.39 to 2.52 Å, where Bi had 4 Ni at 2.61 Å and 6 Ti at 2.94 to 3.04 Å (of which 3 Ti are now 3.31 to 3.57 Å away and 1 Ni is now 3.33 Å away), and lies 0.7 Å off the site.", "These energies put the crystal 49 meV per atom above its competing phases of other formulas, so it is taken as level with them, which narrows the chemical potentials' range or fixes them.", "At a charge of 0 the defect can capture an electron from the conduction-band bottom, which frees 0.44 eV. The atoms then move, by 4.0 amu^½ Å in mass-weighted distance, and give 0.30 eV to phonons, so the emission peaks at 0.13 eV. Of that relaxation, 0.03 eV is the correction for the cell's size, mostly for the ions' polarisation beyond it. The motion and its forces are only those within the cell. By the forces that set off that motion, the phonons' mean energy is 20 meV, and so the Huang–Rhys factor is 15. That makes the band 0.18 eV wide at half its height in the cold, and 0.30 eV at 300 K. The two states' parabolas cross 0.01 eV up, which is the classical barrier to capture without light. Any error in HSE06's gap passes into these energies. Stiff modes rule the phonons' mean energy, so the Huang–Rhys factor is a lower bound. By these energies so much of what the capture frees goes to phonons that it would hardly give light, so its peak and width are only for information. In our tests in GaN, this method's emission peaks were 0.15 to 0.9 eV too low.", "The energy at a charge of +1 turns on whether one of its orbitals shifts with a band edge from r²SCAN to HSE06, so neither that nor its levels are settled. Whether a charge more positive than 0 is stable isn't known, since that turns on an energy that this method can't give.", "These numbers aren't settled, and are only for information. With the Fermi level at the valence-band top, the formation energy came out at 5.58 eV at a charge of +1. Counted from the valence-band top, the runs put the level (+1/0) at 0.20 eV."]}, "run_times": {"this_property": ["Our DFT code, r²SCAN single point (12 atoms, 75 k-points): 6 s on 4 vCPUs (AMD EPYC).", "Our DFT code, HSE06 single point with band energies (12 atoms, 75 k-points, bands at 3 k-points): 64 s on 16 vCPUs (AMD EPYC).", "Our DFT code, r²SCAN single point with band energies (12 atoms, 5×5×5 k-mesh, bands at 4 k-points): 17 s on 4 vCPUs (Intel Xeon).", "Our DFT code, r²SCAN DFPT Γ-point phonons, permittivity and Born charges with their ground state (12 atoms, 200 k-points, further k-points of its own for the field's response): 92 s on 16 vCPUs (AMD EPYC).", "pydefect, finite-size charge corrections, 10 runs: 2 s each on 4 vCPUs (AMD EPYC), summing to 20 s.", "Its runs, timed or not, include those on the perfect crystal, and any on an element, but not those behind its hull of competing phases."]}}